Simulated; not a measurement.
{"formula": "Ca3MoO6", "space_group": "P2_1/c", "property": "lattice thermal conductivity", "of": {"temperature_K": 600}, "method": {"name": "the phonons' Boltzmann equation with three-phonon, four-phonon and isotope scattering, and wave-like tunnelling between branches, on forces from r²SCAN", "program": "The DFT code, phono3py 4.13 and FourPhonon 1.3, with our own scripts for the force constants", "known_error": "In our tests near 300 K, some in PBEsol, crystals that were too anharmonic for this method or had imaginary modes came out at 0.3 to 4 times the measured value."}, "notes": ["The crystal is taken as perfectly ordered, and any mixing of its elements on one kind of site, as in a solid solution, would usually lower the conductivity, and greatly if their masses differ widely.", "An element's sites are numbered in the order in which the structure lists them.", "Wavevectors q are in the reciprocal axes of the conventional cell.", "The remaining notes are on the crystal's structure and ground state.", "The gap in r²SCAN is typically 20 to 30% too narrow, by our tests."], "caution": "Some of these results are doubtful; see the notes after them.", "structure": {"cell": {"a": 5.513, "b": 5.811, "c": 9.677, "beta": 124.51}, "sites": [["Ca", "2a", 0, 0, 0], ["Ca", "4e", 0.2262, 0.0601, 0.7433], ["Mo", "2d", 0.5, 0, 0.5], ["O", "4e", 0.1657, 0.1753, 0.4492], ["O", "4e", 0.2607, 0.725, 0.4279], ["O", "4e", 0.3914, 0.054, 0.2753]], "relaxed_in": "r²SCAN", "starting_structure": "a calculated one from the Alexandria database"}, "values": {"conductivity_W_per_m_K": null}, "ground_state": {"method": "r²SCAN", "program": "dft", "energy_above_hull_meV_per_atom": 8, "magnetic_order": "none"}, "notes_on_the_results": {"notes": ["The conductivity isn't settled, since at 600 K the calculated widths of its phonons are on average 11.7% of their frequencies, and we trust this perturbation theory only up to 8%. Without four-phonon scattering, whose calculated rates are unsure once they are so high, the mean width would be 7.5%. The fitted force constants give no imaginary phonon.", "The solution itself came to 1.66 W/(m K), as a mean over directions. That and the figures below may be far off, and count as no values. In our tests, crystals that were too anharmonic mostly came out at 0.4 to 0.9 times their measured conductivities, but CuI at 4 times. The force constants were fitted to the forces in 70 randomly displaced supercells, with Born charges found by perturbation theory with r²SCAN.", "By direction, the solution came to 1.60 W/(m K) along a, 1.65 along b and 1.66 along c, and its principal values are 1.59, 1.65 and 1.75. The lowest lies 15° from a.", "The heat capacity is 3.03 MJ/(m³ K). In displacements as large as classical thermal motion's, the cubic forces are 23% of the harmonic ones. The strongest bonds set that figure, which says little of a loosely held atom. Over all the modes, most of which carry little heat, the phonons' widths are on average 11.7% of their frequencies, and would be 7.5% without four-phonon scattering. Four-phonon collisions make 25% of the scattering of those that carry the heat.", "Half of the heat is carried by phonons below 65 cm⁻¹, and nine tenths below 365, in a spectrum that reaches 783. Half is carried by free paths of over 5.5 nm, in modes that hold 0.41% of the heat capacity. Half is carried by phonons that are faster than 3.4 km/s, and half by those that live longer than 1.4 ps. These medians follow whichever modes still carry the heat, so more scattering can raise them.", "By frequency, in steps of 100 cm⁻¹ from zero, the shares of the heat are 65, 13, 9, 6, 2 and 2%, with 3% above 600. By branch, counted from the lowest at each wavevector, the first 6 carry 20, 22, 22, 1, 1 and 1%, and the other 54 together 32%.", "These are the 8 modes with the largest shares of the heat on this mesh of 315 wavevectors, each with its number of equivalent wavevectors, its frequency, speed and lifetime, and their joint share: branch 3 at q = (0, 1/7, 0), ×2, 63 cm⁻¹, 7.3 km/s, 2.8 ps, 4.2%; branch 3 at q = (0, 0, 1/5), ×2, 61 cm⁻¹, 6.9 km/s, 3.3 ps, 4.0%; branch 3 at q = (1/9, 0, −1/5), ×2, 53 cm⁻¹, 6.8 km/s, 3.3 ps, 3.6%; branch 1 at q = (0, 1/7, 0), ×2, 31 cm⁻¹, 3.6 km/s, 9.6 ps, 3.5%; branch 3 at q = (1/9, 0, 0), ×2, 59 cm⁻¹, 6.9 km/s, 2.8 ps, 3.2%; branch 3 at q = (0, 1/7, 1/5), ×4, 84 cm⁻¹, 6.2 km/s, 1.5 ps, 2.6%; branch 2 at q = (1/9, 0, 0), ×2, 34 cm⁻¹, 4.0 km/s, 6.3 ps, 2.5%; branch 2 at q = (1/9, 1/7, −1/5), ×4, 43 cm⁻¹, 3.6 km/s, 3.7 ps, 2.1%. The modes nearest Γ also stand for the longer waves that the mesh misses, so their shares, and those of the lowest frequencies, depend on the mesh. The four-phonon rates are sampled at random, so the lifetime and share of a mode that is scattered mostly that way can be far off.", "It would be 20% higher without four-phonon scattering, the same with one isotope of each element, and the same by relaxation times. Tunnelling between modes gives 56% of it, or 0.94 W/(m K), which is left out of the shares of the heat above. Our own correction for the longest sound waves, which phono3py's mesh samples poorly, gives 8% of the conductivity. In grains of 100 nm, whose walls scatter every phonon, it is 1.59 W/(m K), or 96% as much. Of the heat in those grains, tunnelling aside, half is carried below 76 cm⁻¹ and nine tenths below 381, and the lowest three branches carry 60%. With the bulk crystal's tunnelling, the conductivity within such a grain is 1.54 W/(m K) along a, 1.57 along b and 1.59 along c. Tunnelling isn't calculated again for the mean values without four-phonon scattering, with one isotope of each element and in grains, but is held at 0.94 W/(m K).", "By the fitted force constants, the lowest optical mode at Γ is 86 cm⁻¹, with 43% of its kinetic energy on O (28% on O1 and 11% on O2), 37% on Mo and 21% on Ca (19% on Ca2); and the lowest mode of the waves that double the cell, at q = (1/2, 0, 0), is 52 cm⁻¹, with 52% of its kinetic energy on O (20% on O1 and 19% on O3) and 48% on Ca (28% on Ca2 and 21% on Ca1).", "At 600 K its phonons are strongly damped. Heat then also shifts their frequencies, which is left out, and can change the value by a third or more.", "A separate calculation of its harmonic spectrum, by frozen waves, found no imaginary mode at its own wavevectors.", "The remaining notes are on the crystal's structure and ground state.", "The crystal lies 8 meV per atom above another structure of this formula, one from Alexandria in space group R-3."]}, "run_times": {"this_property": ["Drawing of randomly displaced supercells: 2 s on 4 vCPUs (Intel Xeon).", "r²SCAN single point, 74 runs: from 8 s (60 atoms, 6 k-points) to 26 s (100 atoms, 6 k-points) on 16 vCPUs (AMD EPYC), summing to 19 min.", "r²SCAN DFPT permittivity and Born charges with their ground state (20 atoms, 36 k-points, further k-points of its own for the field's response): 25 s on 16 vCPUs (AMD EPYC).", "phono3py and FourPhonon, phonon Boltzmann transport with three-phonon scattering and randomly sampled four-phonon processes, after a fit of force constants to given forces (20 atoms, 315 three-phonon q-points): 5.4 min on 16 vCPUs (Intel Xeon).", "Together these used 6.7 vCPU-hours."]}}